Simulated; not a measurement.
{"formula": "Li2SrPbO4", "space_group": "I-42m", "property": "orbital make-up of the electronic states", "method": {"name": "r²SCAN, with Löwdin's projections of the states", "program": "our DFT code", "known_error": "In our tests on 61 crystals, our DFT code and VASP agreed within 0.05 eV on a centre and 1 point on a share nine times in ten, but another choice of orbitals often changes a share by 10 to 60% of itself, and typically moves a centre by 0.1 eV, or by 0.3 for an early metal's d and 0.7 for a metal's p."}, "notes": ["Our DFT code projects the states on free atoms' orbitals, made orthogonal by Löwdin's method, and our own script averages over energy, so counts and shares are approximate.", "A shell's centre is the mean energy of the middle 80% of its filled states, over all its element's atoms, and its marks are the means around their 10% and 90% points. Its count includes its share of the bonds, so a formally empty shell has one too.", "What a shell has below the lowest energy that is counted, as in the 2s bands of N, O and F, is left out, so its count can be short.", "Energies are from the valence-band top, and states are counted down to −12 eV, or −17 for Pb 6s. A shell may have gaps between its marks, so its centre is a mean and needn't be a level. Weight in a distant band can pull a mark far out, and the centre too.", "The shares of the highest filled and the lowest empty state are means over any states that are degenerate with them. Those within 0.3 eV can differ, since a flatter band nearby can outweigh that state.", "The rest of the states lies in shells that aren't named, such as most elements' outer s, or in no orbital, as between the atoms. At the lowest empty state it is so large that the named shells are a poor description. Most metals' empty p shells aren't projected on, so their neighbours' counts and shares take in part of that weight.", "The empty d shell of Sr is projected on for the shares, and not for the counts.", "The d shell of Sr is wide enough to take in part of the neighbours' states, so its weight in the filled states can be too high.", "These states are calculated without spin–orbit coupling, which would split Pb 6p.", "The remaining notes are on the crystal's structure and ground state.", "The gap in r²SCAN is typically 20 to 30% too narrow, by our tests."], "structure": {"cell": {"a": 5.496, "c": 6.965}, "sites": [["Li", "4d", 0, 0.5, 0.25], ["Sr", "2a", 0, 0, 0], ["Pb", "2b", 0, 0, 0.5], ["O", "8i", 0.218, 0.218, 0.3274]], "relaxed_in": "r²SCAN", "starting_structure": "a calculated one, made by putting other elements into a structure from the Materials Project or the Crystallography Open Database and relaxing it with the learned potential PET-OMat"}, "values": {"filled_shells": {"Pb 6s": {"electrons_per_atom": 1.0, "centre_eV": -6.13, "lower_mark_eV": -6.5, "upper_mark_eV": -5.5}, "Pb 6p": {"electrons_per_atom": 1.0, "centre_eV": -2.42, "lower_mark_eV": -3.1, "upper_mark_eV": -1.3}, "O 2p": {"electrons_per_atom": 5.1, "centre_eV": -1.16, "lower_mark_eV": -3.1, "upper_mark_eV": -0.3}}, "shares_within_0.3_eV_of_the_valence_band_top_percent": {"O 2p": 95, "Sr 4d": 1, "the rest": 3}, "shares_within_0.3_eV_of_the_conduction_band_bottom_percent": {"O 2p": 48, "Pb 6s": 17, "Sr 4d": 1, "the rest": 34}, "shares_of_the_highest_filled_state_percent": {"O 2p": 96, "Sr 4d": 1, "the rest": 3}, "shares_of_the_lowest_empty_state_percent": {"O 2p": 45, "Pb 6s": 15, "the rest": 40}}, "ground_state": {"method": "r²SCAN", "program": "our DFT code", "energy_above_hull_meV_per_atom": 27, "magnetic_order": "none"}, "run_times": {"this_property": ["Our DFT code, r²SCAN single point with density of states, 2 runs (8 atoms, 7×7×7 k-mesh, 14×14×14 k-mesh for the density of states): 14 s each on 16 vCPUs (Intel Xeon).", "Of these, the runs added for the analysis of the shells (methods run: r²SCAN) used 3.7 vCPU-minutes.", "Of these, the runs added for the analysis of the band edges (methods run: r²SCAN) used 3.7 vCPU-minutes.", "A calculation may also rest on runs that weren't added for it."]}}